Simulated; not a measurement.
{"formula": "Co2TaAl", "space_group": "Fm-3m", "property": "magnetocrystalline anisotropy and orbital moments", "method": {"name": "r²SCAN with spin–orbit coupling, by second variation with a local stand-in for r²SCAN's exchange–correlation kernel in the spins' response", "program": "dft", "known_error": "We haven't tested its orbital moments against measurements."}, "notes": ["Orbital moments are means over a site's atoms, within atomic spheres, in second variation, and positive where parallel to the atom's spin.", "The finest k-mesh has 729 points, with 42 empty bands and a smearing of 0.1 eV.", "The remaining notes are on the crystal's structure and ground state.", "r²SCAN can give a metal moments that are too large, or that the real one lacks, and can choose the wrong order."], "values": {"anisotropy_constant_MJ_per_m3": null, "spin_magnetisation_T": 0.45, "orbital_moments_μB": {"spins along a": {"Co": 0.047, "Ta": 0.006, "Al": -0.003}}}, "measured": ["Measured: saturation moment per atom 0.375 μB (L2_1).", "Measured: saturation moment per atom 0.375 μB."], "structure": {"cell": {"a": 5.921}, "sites": [["Co", "8c", 0.25, 0.25, 0.25], ["Ta", "4a", 0, 0, 0], ["Al", "4b", 0.5, 0.5, 0.5]], "relaxed_in": "r²SCAN", "starting_structure": "a calculated one from the Materials Project"}, "ground_state": {"method": "r²SCAN", "program": "dft", "energy_above_hull_meV_per_atom": 0, "magnetic_order": "ferromagnetic"}, "notes_on_the_results": {"notes": ["Spin–orbit coupling is added to the collinear state by second variation. In r²SCAN the spin moments within atomic spheres are Co 1.18, Ta −0.09 μB.", "The crystal and its order are cubic, so to second order in the coupling no direction is favoured. The fourth-order constant that is left isn't calculated. In a metal it is usually some hundredths of a MJ/m³, but can be much more where an atom has a large orbital moment."]}, "run_times": {"this_property": ["r²SCAN single point with force-theorem magnetic anisotropy (4 atoms, 9×9×9 k-mesh, spin-polarised): 7 s on 4 vCPUs (AMD EPYC)."]}}